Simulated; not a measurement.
{"formula": "Ba2RuPtP", "space_group": "P4/nmm", "property": "relaxed structure and formation energy", "method": {"name": "r²SCAN+rVV10", "program": "our DFT code"}, "notes": ["A learned potential took the relaxation's first steps, and DFT finished it. No distortion of lower symmetry was looked for, except any that an order of spins or orbitals brings, so the crystal may be unstable against one.", "The values with spin–orbit coupling rest on a further run, with no atom moved. All the others leave it out. In our tests on six compounds, our DFT code and VASP differed by 0.01 eV per atom on average in the coupling's effect on the formation energy.", "The hull is built from a list of measured and predicted phases of these elements, in the same method. Most of those were relaxed by a learned potential and then loosely by DFT, which in a few left the potential's cell as it was.", "In our tests the cohesive energies of 22 transition metals missed by 0.4 eV per atom on average, and a compound carries its elements' errors in proportion.", "The states at the Fermi level are averaged over about 0.1 eV.", "A label such as Ba1 counts that element's sites, in the structure's order.", "The formation energy is relative to bcc Ba, hcp Ru, fcc Pt and black P (measured enthalpies usually start from red P or else from white P, which lies higher).", "Our list of phases has no other structure of this formula, so none was compared."], "structure": {"origin_choice": 2, "cell": {"a": 4.197, "c": 15.404}, "sites": [["Ba", "2c", 0.25, 0.25, 0.1754], ["Ba", "2c", 0.25, 0.25, 0.5906], ["Ru", "2a", 0.75, 0.25, 0], ["Pt", "2c", 0.25, 0.25, 0.3759], ["P", "2c", 0.25, 0.25, 0.9285]], "relaxed_in": "r²SCAN+rVV10", "before_relaxation": {"source": "a calculated one from the Alexandria database", "space_group": "P4/nmm", "origin_choice": 2, "cell": {"a": 4.256, "c": 15.649}, "sites": [["Ba", "2c", 0.25, 0.25, 0.1737], ["Ba", "2c", 0.25, 0.25, 0.5904], ["Ru", "2a", 0.75, 0.25, 0], ["Pt", "2c", 0.25, 0.25, 0.374], ["P", "2c", 0.25, 0.25, 0.9291]]}}, "values": {"formation_energy_eV_per_atom": -0.847, "energy_above_hull_meV_per_atom": 78, "cohesive_energy_eV_per_atom": 5.01, "band_gap_eV": 0.0, "states_at_fermi_level_per_eV_per_atom": 0.42, "unenhanced_sommerfeld_coefficient_mJ_per_K2_per_mol_of_atoms": 0.98, "density_g_per_cm3": 7.37, "volume_Å3_per_atom": 27.13, "magnetic_order": "none", "formation_energy_with_spin_orbit_eV_per_atom": -0.813, "band_gap_with_spin_orbit_eV": 0.0, "states_at_fermi_level_with_spin_orbit_per_eV_per_atom": 0.43, "dimensions_of_bonding": 3, "is_polar": false, "nearest_neighbours_Å": {"Ru–P": 2.37, "Ba–Pt": 3.01}, "neighbours": {"Ba1": "1 Pt at 3.09 Å and 4 P at 3.37 Å [1 more P at 3.80 Å]", "Ba2": "5 Pt (4 at 3.01 and 1 at 3.31 Å) [square pyramid]", "Ru": "4 P at 2.37 Å and 4 Ru at 2.97 Å [RuP₄ tetrahedron, angles 102 to 125°]", "Pt": "6 Ba (4 at 3.01, 1 at 3.09 and 1 at 3.31 Å) [octahedron, angles 80 to 100°]", "P": "4 Ru at 2.37 Å and 4 Ba at 3.37 Å"}, "shortest_distances_of_other_pairs_Å": {"Ba–Ru": 3.42}, "lowest_mixture_of_other_formulas": [{"formula": "BaRuP", "space_group": "P4/nmm", "share_of_atoms": 0.6, "formation_energy_eV_per_atom": -0.974, "structure_is_from": "OQMD"}, {"formula": "BaPt", "space_group": "P6_3/mmc", "share_of_atoms": 0.4, "formation_energy_eV_per_atom": -0.852, "structure_is_from": "the Materials Project"}], "energy_above_that_mixture_meV_per_atom": 78}, "notes_on_the_results": {"notes": ["Through its 4 P, Ba1 shares edges with 4 Ba and 4 Ru, and corners with 4 Ba (Ba–P–Ba 123°) and 8 Ru. Through its 4 P, Ru shares edges with 4 Ba and 4 Ru, and corners with 8 Ba and 4 Ru (Ru–P–Ru 125°). That count leaves out Pt.", "No lower state came from starting with parallel or opposed spins."], "on_the_method": {"known_error": "On compounds with a large volume per atom in our tests, it missed measured formation enthalpies by 0.06 eV per atom and volumes by 1.7% on average. Its competing phases and elements may have used any of our builds. Put on one zero, their energies agreed within 0.13 meV per atom in nine of ten, but about one magnetic run in fifty ended in another state."}}, "run_times": {"relaxation_and_ground_state": ["The learned potential PET-MAD, first guess at the structure, which DFT may not use (10 atoms): 14 s on 4 vCPUs (Intel Xeon).", "Our DFT code, r²SCAN+rVV10 single point, 9 runs (10 atoms): from 21 s (144 k-points, light settings) to 44 s (144 k-points, spin-polarised, light settings) on 4 vCPUs (Intel Xeon), summing to 4.6 min.", "Our DFT code, r²SCAN+rVV10 single point, 2 runs (20 atoms, 72 k-points, spin-polarised, light settings): 17 to 27 s each on 16 vCPUs (Intel Xeon).", "Our DFT code, r²SCAN+rVV10 relaxation (10 atoms, 243 k-points, 6 steps): 29 s on 16 vCPUs (Intel Xeon).", "Our DFT code, r²SCAN+rVV10 single point with band energies (10 atoms, 196 k-points, bands at 102 k-points): 7 s on 16 vCPUs (AMD EPYC).", "Our DFT code, r²SCAN+rVV10 single point with density of states (10 atoms, 98 k-points, 784-point k-mesh for the density of states): 15 s on 16 vCPUs (Intel Xeon).", "Our DFT code, r²SCAN+rVV10+SOC single point with density of states (10 atoms, 98 k-points, 784-point k-mesh for the density of states): 20 s on 16 vCPUs (AMD EPYC).", "Together these used 50 vCPU-minutes."]}}